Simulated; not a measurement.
{"step": "IrF6* + SiH3* → IrF5* + SiH3F*", "face": "IrSi(011)", "about": "Part of a network of reactions for the thermal atomic layer deposition of IrSi on itself. The slab was cut from the crystal at rev-vdW-DF2's lattice (a = 5.556, b = 3.295, c = 6.265 Å), and is 7.4 Å thick, with its lowest 50% of atoms held and Si outermost. In rev-vdW-DF2 it had the lowest surface energy, by only 1 to 3%, of 38 endings of 9 low-index faces that aren't polar, each in its smallest cell, at chemical potentials midway between those of the film's equilibria with its two neighbouring solids. In rev-vdW-DF2's tests of this slab with Cl, CO and an adatom, a finer k-mesh than the energies' moved an energy of adsorption by up to 0.03 eV (1.6%), and more held layers by 0.07 eV (4.1%), where the percentages are of those energies' mean size.", "method": "Plane-wave PAW DFT in our DFT code. rev-vdW-DF2 made the structures and vibrations, from starts that learned potentials proposed, and r²SCAN+rVV10, optB88-vdW and RPBE are single points on those structures. optB88-vdW is close kin to rev-vdW-DF2, so their agreement shows little, and RPBE has no dispersion, so it binds large fragments too weakly. A star marks what is adsorbed. Each fragment is alone in its cell on a clean face, where a film that grows is crowded and rough. Energies are electronic, with no zero-point energy unless they say so. The slab is Ir48Si48, with its lowest 48 atoms held, in a cell of 1.57 nm² by 25 Å, with a dipole correction. Its k-mesh is 2×2 shifted for structures and 2×2 shifted for energies, which are extrapolated from a Gaussian smearing of 0.2 eV. Each energy had a search for lower electronic states. rev-vdW-DF2's also tested for a magnet, and the other methods have spin only where it found one. Reactants and products are each at their lowest found, and apart, from runs that aren't among those timed here. For a metal complex that any cycle doses, a whole silane, H2, O2, O3 and N2O, that is only among the forms in which it lands from the gas.", "search": "The learned potential PET-MAD began 36 scans and 80 guesses with the bonds half made, and refined the lowest.", "known_errors": ["Against 9 binding energies of H, O and small molecules on Ru, Rh and Ir, derived from measurements, the mean absolute error was 0.33 eV (29% of the mean size) in rev-vdW-DF2, 0.49 (43%) in r²SCAN+rVV10, 0.33 (29%) in optB88-vdW and 0.29 (25%) in RPBE. In rev-vdW-DF2, all of them were too strong. RPBE's error is mostly that of NH₃ and two alkanes, which it binds too weakly or not at all. In rev-vdW-DF2, 7 differences between them of over 0.2 eV (0.61 on average) were 25% off, and 100% had the right sign. So rev-vdW-DF2 missed our pass mark (0.2 eV and 25%, with differences under 50% off and 85% right in sign). Trends between faces are barely tested. No measured case had a halogen, a precursor or a large ligand, or was on Mo or a compound.", "In all 26 whole reactions that were checked against tabulated enthalpies (of metal halides, carbonyls and RuO₄), all four methods put the way from the gaseous precursor to the film too far uphill, by a mean 1.6 to 1.9 eV a molecule (47% to 57% of the mean size). Their spread doesn't show this error, and how it's shared among the steps is unknown.", "A random 162 steps were searched again on PET-MAD alone, about three times as hard and from another seed. In rev-vdW-DF2 its top was over 0.1 eV lower (about 14% of a typical barrier) in 24, and that much higher in 11. Only 10 of the lower ones were converged saddles that lead to the products, and those were at most 0.5 eV lower.", "As a test of the program alone, VASP made r²SCAN+rVV10 single points on the same structures for 1099 steps of smaller fragments without spin. Its barriers differed from our DFT code's by a mean 0.004 eV (0.6% of their mean size), and by at most 0.03."], "outcome": "Its barrier is unknown, which doesn't show that the step is slow. The search with the potential found no path from these reactants to these products.", "reaction_energy_eV": {"rev-vdW-DF2": -1.0, "r²SCAN+rVV10": -0.93, "optB88-vdW": -1.1, "RPBE": -0.78, "range": "0.32 eV, 34% of their mean size (0.17 eV without RPBE)", "signs": "agree"}, "notes": ["IrF6* is taken as it lands from the gas, with no full bond from its Ir to the slab. A form with one may be much lower, and may be the one in which it lands on another face.", "SiH3F* is taken as it lands from the gas, with no full bond from its Si to the slab. A form with one may be much lower, and may be the one in which it lands on another face."], "run_times": ["a search for a fragment's poses with the learned potential PET-MAD (103 atoms): 620 s on 16 vCPUs (AMD EPYC).", "a search for a step's saddles with the learned potential PET-MAD (107 atoms): 3,483 s on 16 vCPUs (AMD EPYC)."]}